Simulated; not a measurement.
{"formula": "Li2Te2O5", "space_group": "Pccn", "property": "Bader charges", "method": {"name": "r²SCAN, with Bader's analysis of the density", "program": "our DFT code", "known_error": "In our tests on over 100 crystals, our DFT code's and VASP's mean charges of an element differed by 0.01 e in the median, and by about 0.3 e at most, in perchlorates, where our DFT code's match a calculation with all the electrons."}, "notes": ["Sites are numbered by element in the order of the structure's list, and are given only where an element's atoms differ by 0.05 e or more.", "A Bader charge is not an oxidation state: in a salt it's usually smaller, and in an alloy it also counts how the atoms share the space.", "Our own script averages the atoms' charges, and gives any maximum of the density on a bond between two like atoms of a non-metal or metalloid to those atoms.", "The values leave out spin–orbit coupling.", "The remaining notes are on the crystal's structure and ground state.", "The gap in r²SCAN is typically 20 to 30% too narrow, by our tests."], "structure": {"cell": {"a": 8.33, "b": 24.13, "c": 5.164}, "sites": [["Li", "8e", 0.1531, 0.0814, 0.1385], ["Li", "8e", 0.1615, 0.1682, 0.8231], ["Te", "8e", 0.0596, 0.6945, 0.1688], ["Te", "8e", 0.069, 0.5563, 0.8569], ["O", "8e", 0.006, 0.5341, 0.1946], ["O", "8e", 0.0321, 0.2217, 0.6369], ["O", "8e", 0.1204, 0.1607, 0.1929], ["O", "8e", 0.1269, 0.0824, 0.7637], ["O", "8e", 0.1436, 0.6284, 0.9932]], "relaxed_in": "r²SCAN", "starting_structure": "a measured one from the Crystallography Open Database"}, "values": {"mean_charges_e": {"Li": 0.9, "Te": 2.36, "O": -1.3}, "charges_of_unlike_sites_e": {"O1": -1.28, "O2": -1.27, "O3": -1.35, "O4": -1.35, "O5": -1.27}, "mean_basin_volumes_Å3": {"Li": 3.1, "Te": 19.7, "O": 16.8}}, "ground_state": {"method": "r²SCAN", "program": "our DFT code", "energy_above_hull_meV_per_atom": 0, "magnetic_order": "none"}, "run_times": {"this_property": ["Our DFT code, r²SCAN single point with Bader charges (72 atoms, 48 k-points): 76 s on 16 vCPUs (Intel Xeon)."]}}